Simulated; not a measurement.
{"formula": "InOF", "space_group": "Pbcm", "property": "band gap", "method": {"name": "HSE06, without phonons or spin–orbit coupling, but for the values that name the coupling", "program": "dft", "known_error": "In our tests on 31 oxides and halides of Zn, Cd, Ga, In, Ge, Sn or Sb, HSE06's gap was nearly always narrower than the measured one, by 0.55 eV on average."}, "caution": "The crystal's structure or ground state is in some doubt; see the notes after the results.", "structure": {"cell": {"a": 5.034, "b": 5.412, "c": 5.533}, "sites": [["In", "4d", 0.1862, 0.0223, 0.25], ["O", "4c", 0.9648, 0.25, 0], ["F", "4d", 0.433, 0.364, 0.25]], "relaxed_in": "r²SCAN", "starting_structure": "a calculated one from the Alexandria database"}, "values": {"band_gap_eV": 2.76, "gap_type": "direct", "valence_top_at": "Γ", "conduction_bottom_at": "Γ", "least_direct_gap_eV": 2.76, "band_gap_with_spin_orbit_eV": 2.76}, "ground_state": {"method": "r²SCAN", "program": "dft", "energy_above_hull_meV_per_atom": 37, "band_gap_eV": 1.8, "magnetic_order": "none"}, "notes_on_the_results": {"notes": ["Spin–orbit coupling doesn't change the gap in r²SCAN on this structure, and so is taken not to change HSE06's.", "The remaining notes are on the crystal's structure and ground state.", "The crystal lies 37 meV per atom above another structure of this formula, one from the Materials Project in space group Fddd."]}, "run_times": {"this_property": ["HSE06 single point with band energies (12 atoms, 54 k-points, bands at 6 k-points): 12 s on 16 vCPUs (AMD EPYC).", "r²SCAN+SOC single point with band energies (12 atoms, 54 k-points, with a search for the band edges over many further k-points): 8 s on 16 vCPUs (AMD EPYC).", "Together these used 5.3 vCPU-minutes.", "Of these, the runs added for a study of the band edges with spin–orbit coupling (methods run: r²SCAN+SOC) used 2.1 vCPU-minutes.", "A calculation may also rest on runs that weren't added for it."]}}